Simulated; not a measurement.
{"formula": "TiPd6Te", "space_group": "P4/mmm", "property": "electric field gradients and quadrupole couplings", "method": {"name": "r²SCAN", "program": "our DFT code", "known_error": "In our tests on 74 crystals, 83 quadrupole couplings of various elements lay typically 10% from the measured ones, and within 25% four times in five, though small ones can be far off."}, "notes": ["The gradients are for atoms at rest. Vzz is the tensor's principal value of largest size. A coupling is the size of eQVzz/h, for the isotope's tabulated quadrupole moment Q (Stone, IAEA, INDC(NDS)-0833, 2021). A site's number counts its element's sites in the structure's order.", "Spin–orbit coupling is left out, which can move the gradients at and beside Te. In our tests it moved some heavy elements' by next to nothing, and Bi's in Bi₂Se₃ by over half."], "caution": "Some of these results are doubtful; see the notes after them.", "structure": {"cell": {"a": 3.965, "c": 8.046}, "sites": [["Ti", "1a", 0, 0, 0], ["Pd", "1c", 0.5, 0.5, 0], ["Pd", "1d", 0.5, 0.5, 0.5], ["Pd", "4i", 0, 0.5, 0.2316], ["Te", "1b", 0, 0, 0.5]], "relaxed_in": "r²SCAN", "starting_structure": "a calculated one from the Alexandria database"}, "values": {"sites": {"Ti": {"Vzz_1e21_V_per_m2": 0.29, "asymmetry": 0.0, "Vzz_axis": "along c", "isotope": "49Ti", "quadrupole_coupling_size_MHz": 1.71, "highest_NQR_line_MHz": 0.366}, "Pd1": {"Vzz_1e21_V_per_m2": -8.37, "asymmetry": 0.0, "isotope": "105Pd", "quadrupole_coupling_size_MHz": 134, "highest_NQR_line_MHz": 40.1}, "Pd2": {"Vzz_1e21_V_per_m2": -7.04, "asymmetry": 0.0, "isotope": "105Pd", "quadrupole_coupling_size_MHz": 112, "highest_NQR_line_MHz": 33.7}, "Pd3": {"Vzz_1e21_V_per_m2": -9.19, "asymmetry": 0.11, "isotope": "105Pd", "quadrupole_coupling_size_MHz": 147, "highest_NQR_line_MHz": 43.9}, "Te": {"Vzz_1e21_V_per_m2": 6.03, "asymmetry": 0.0}}}, "ground_state": {"method": "r²SCAN", "program": "our DFT code", "energy_above_hull_meV_per_atom": 60, "magnetic_order": "none"}, "notes_on_the_results": {"notes": ["At Ti, a coarser mesh of k-points changes the gradient by 10%.", "The gradient at Pd1, Pd2 and Pd3 is what is left of large parts that cancel. In our repeats of gradients over 0.3 × 10²¹ V/m² that passed our other checks, our DFT code's and VASP's sizes differed by over a quarter at 3 of 36 sites of Pd and 12 of 55 of Pt.", "At Pd1, Pd2, Pd3 and Te, a coarser mesh of k-points may change the gradient by up to a quarter, or by 0.04 × 10²¹ V/m² where it is small."]}, "run_times": {"this_property": ["Our DFT code, r²SCAN single point with electric field gradients (8 atoms, 3,150 k-points): 20 s on 16 vCPUs (AMD EPYC).", "Our DFT code, r²SCAN single point with electric field gradients (8 atoms, 1,440 k-points): 18 s on 4 vCPUs (AMD EPYC).", "Together these used 6.5 vCPU-minutes."]}}